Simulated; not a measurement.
{"formula": "VP2O7", "space_group": "P2_1", "property": "lattice thermal conductivity", "of": {"temperature_K": 600}, "method": {"name": "the phonons' Boltzmann equation with three-phonon, four-phonon and isotope scattering but none by spins, and wave-like tunnelling between branches, on forces from r²SCAN+U", "program": "The DFT code, phono3py 4.13 and FourPhonon 1.3, with our own scripts for the force constants", "known_error": "In our test of r²SCAN near 300 K on 44 crystals that are bonded in three dimensions, it lay typically 13% above single crystals' measured values and 50% above polycrystals', and one in ten was off by a factor of 2. None of those was a metal or a magnet, or held hydrogen."}, "notes": ["The conductivity is a mean over directions, for the perfect lattice as it is at 0 K, whether or not that survives to this temperature.", "The force constants were fitted to the forces in 142 randomly displaced supercells, with Born charges found by perturbation theory with PBEsol+U, on the crystal as relaxed in that, with a U of 2.4 eV on V.", "The forces are those of the ferromagnetic state that was calculated, at 0 K. Heat that the spins carry is left out, and so is their scattering of phonons. That scattering would lower the lattice's part, above all where the spins are disordered. In our test at 300 K, MnF₂, MnO and MnTe, and NiO and Fe₂O₃ with a U, came out at 0.7 to 1.4 times their measured conductivities, but Cr₂O₃ at 3.4 times.", "The strongest bonds set the cubic forces' share, which says little of a loosely held atom.", "The carriers' medians are weighted by the heat that each mode carries, and that of the free path needn't be the product of the other two. These medians follow whichever modes still carry the heat, so more scattering can raise them.", "Branches are counted from the lowest at each wavevector.", "The phonons' mesh has 315 wavevectors, and a listed mode's share of the heat is that of all its equivalent wavevectors together. The modes nearest Γ also stand for the longer waves that the mesh misses, so their shares, and those of the lowest frequencies, depend on the mesh. The four-phonon rates are sampled at random, so the lifetime and share of a mode that is scattered mostly that way can be far off.", "Tunnelling between branches is in the conductivity, and is left out of the shares of the heat and of the medians.", "An element's sites are numbered in the order in which the structure lists them.", "The heat capacity and the diffusivity too are the vibrations' alone.", "Wavevectors q are in the reciprocal axes of the conventional cell.", "The remaining notes are on the crystal's structure and ground state.", "r²SCAN+U can choose the wrong magnetic order, or give one to a crystal that really has none.", "A U can give moments to a compound with one d electron that really has none, as it does the metal SrVO₃, and VO₂, whose ions really pair."], "caution": "The crystal's structure or ground state is in some doubt; see the notes after the results.", "structure": {"cell": {"a": 4.803, "b": 7.908, "c": 6.891, "beta": 105.98}, "sites": [["V", "2a", 0.2122, 0, 0.2263], ["P", "2a", 0.2335, 0.2689, 0.602], ["P", "2a", 0.3927, 0.6822, 0.0094], ["O", "2a", 0.0294, 0.8251, 0.3296], ["O", "2a", 0.1358, 0.1669, 0.4111], ["O", "2a", 0.1559, 0.5511, 0.9634], ["O", "2a", 0.2799, 0.8604, 0.0145], ["O", "2a", 0.4111, 0.1391, 0.7687], ["O", "2a", 0.4117, 0.1721, 0.1317], ["O", "2a", 0.4257, 0.4189, 0.5903]], "relaxed_in": "r²SCAN+U (U = 1 eV on V)", "starting_structure": "a measured one from the Crystallography Open Database"}, "values": {"conductivity_W_per_m_K": 1.9, "conductivity_by_axis_W_per_m_K": {"a": 2.4, "b": 1.6, "c": 1.9}, "principal_conductivities_W_per_m_K": [1.6, 1.7, 2.4], "isotopically_pure_conductivity_W_per_m_K": 1.9, "conductivity_in_100_nm_grains_W_per_m_K": 1.8, "conductivity_by_axis_within_one_100_nm_grain_W_per_m_K": {"a": 2.2, "b": 1.6, "c": 1.8}, "frequency_below_which_heat_is_carried_in_100_nm_grains_cm-1": {"50%": 92, "90%": 391}, "percent_of_heat_by_the_lowest_three_branches_in_100_nm_grains": 53, "lattice_thermal_diffusivity_mm2_per_s": 0.69, "isochoric_heat_capacity_MJ_per_m3_K": 2.8, "heat_carriers": {"median_free_path_nm": 3.1, "median_speed_km_per_s": 2.8, "median_lifetime_ps": 1.2, "percent_of_heat_capacity_that_carries_half_the_heat": 1.7}, "frequency_below_which_heat_is_carried_cm-1": {"50%": 83, "90%": 373}, "percent_of_heat_by_frequency_cm-1": {"0 to 100": 57, "100 to 200": 21, "200 to 300": 8, "300 to 400": 5, "400 to 500": 2, "500 to 600": 2, "over 600": 4}, "percent_of_heat_by_branch": {"1": 17, "2": 23, "3": 17, "4": 5, "5": 5, "6": 4, "7 to 60": 30}, "modes_that_carry_the_most_heat": [{"branch": 3, "at": "q = (1/9, 0, 0)", "equivalent_wavevectors": 2, "frequency_cm-1": 59, "speed_km_per_s": 7.4, "lifetime_ps": 5.5, "percent_of_heat": 4.8}, {"branch": 2, "at": "q = (0, 1/5, 0)", "equivalent_wavevectors": 2, "frequency_cm-1": 46, "speed_km_per_s": 4.9, "lifetime_ps": 6.6, "percent_of_heat": 2.9}, {"branch": 2, "at": "q = (0, 0, 1/7)", "equivalent_wavevectors": 2, "frequency_cm-1": 37, "speed_km_per_s": 5.1, "lifetime_ps": 7.5, "percent_of_heat": 2.7}, {"branch": 2, "at": "q = (1/9, 1/5, 0)", "equivalent_wavevectors": 4, "frequency_cm-1": 47, "speed_km_per_s": 4.7, "lifetime_ps": 3.6, "percent_of_heat": 2.3}, {"branch": 3, "at": "q = (0, 0, 1/7)", "equivalent_wavevectors": 2, "frequency_cm-1": 43, "speed_km_per_s": 6.1, "lifetime_ps": 3.5, "percent_of_heat": 1.9}, {"branch": 3, "at": "q = (1/9, 0, −1/7)", "equivalent_wavevectors": 2, "frequency_cm-1": 71, "speed_km_per_s": 6.7, "lifetime_ps": 2.6, "percent_of_heat": 1.8}, {"branch": 2, "at": "q = (1/9, 0, −1/7)", "equivalent_wavevectors": 2, "frequency_cm-1": 47, "speed_km_per_s": 4.8, "lifetime_ps": 4.6, "percent_of_heat": 1.7}, {"branch": 2, "at": "q = (1/9, 1/5, −1/7)", "equivalent_wavevectors": 4, "frequency_cm-1": 50, "speed_km_per_s": 4.1, "lifetime_ps": 3.7, "percent_of_heat": 1.7}], "heat_capacity_weighted_anharmonic_linewidth_percent_of_frequency": 4.0, "cubic_forces_at_classical_thermal_displacements_percent_of_harmonic": 19, "four_phonon_percent_of_heat_carrying_phonons_scattering": 32, "tunnelling_percent_of_conductivity": 37}, "ground_state": {"method": "r²SCAN+U", "program": "dft", "energy_above_hull_meV_per_atom": 0, "magnetic_order": "ferromagnetic", "kind_of_order_is_decided_in_this_method": false}, "notes_on_the_results": {"notes": ["The direction of the lowest principal value lies along b.", "The conductivity would be 39% higher without four-phonon scattering, and 1% lower in the relaxation-time approximation.", "Our own correction for the longest sound waves, which phono3py's mesh samples poorly, gives 8% of the conductivity.", "The grains' walls are taken to scatter every phonon. The conductivity in grains includes 0.72 W/(m K) of tunnelling, which was calculated again with the walls' scattering added to the modes' widths. The values by axis within one grain include tunnelling.", "Tunnelling isn't calculated again for the mean values without four-phonon scattering and with one isotope of each element, but is held at 0.71 W/(m K).", "By the fitted force constants, the lowest optical mode at Γ is 70 cm⁻¹, with 64% of its kinetic energy on O (16% on O2 and 13% on O6) and 30% on P (16% on P2 and 14% on P1); and the lowest mode of the waves that double the cell, at q = (0, 1/2, 0), is 61 cm⁻¹, with 64% of its kinetic energy on O (15% on O6 and 11% on O3), 22% on P (11% on P2 and 11% on P1) and 14% on V. A mode can be low because its atoms are heavy, so these shares needn't show which atom is held most loosely.", "A separate calculation of its harmonic spectrum, by frozen waves, found no imaginary mode at its own wavevectors.", "The remaining notes are on the crystal's structure and ground state.", "The magnetic order is undecided, since the lowest states are too close to rank with confidence.", "The gap depends on the order: in r²SCAN+U and on the same k-points, another state, with opposed spins and no net moment, has a gap that is 0.26 eV wider."]}, "run_times": {"this_property": ["Drawing of randomly displaced supercells: 4 s on 4 vCPUs (Intel Xeon).", "r²SCAN+U single point, 146 runs (spin-polarised): from 20 s (60 atoms, 2×2×2 k-mesh) to 9.8 min (100 atoms, 2×2×2 k-mesh) on 16 vCPUs, summing to 3.2 h.", "PBEsol+U single point, 4 runs (20 atoms, spin-polarised): from 15 s (20 k-points, light settings) to 32 s (40 k-points) on 4 vCPUs (AMD EPYC), summing to 85 s.", "PBEsol+U single point (20 atoms, 144 k-points, spin-polarised): 24 s on 16 vCPUs (AMD EPYC).", "PBEsol+U search for the lowest filling of the orbitals, 2 runs (20 atoms, 12 k-points, spin-polarised, light settings): 18 s to 1.8 min each on 4 vCPUs (AMD EPYC).", "PBEsol+U relaxation (20 atoms, 40 k-points, spin-polarised, 8 steps): 22 s on 16 vCPUs (AMD EPYC).", "PBEsol+U single point with band energies, 2 runs (20 atoms, 144 k-points, spin-polarised): 22 s (bands at 6 k-points) and 46 s (bands at 109 k-points) on 16 vCPUs (AMD EPYC).", "PBEsol+U DFPT permittivity and Born charges with their ground state (20 atoms, 108 k-points, 192-point k-mesh for the field's response in a reduced basis, spin-polarised): 6.8 min on 16 vCPUs (AMD EPYC).", "phono3py and FourPhonon, phonon Boltzmann transport with three-phonon scattering and randomly sampled four-phonon processes, after a fit of force constants to given forces (20 atoms, 315 three-phonon q-points): 12 min on 16 vCPUs (AMD EPYC).", "Together these used 57 vCPU-hours."]}}